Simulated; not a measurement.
{"formula": "Y4RuAu3", "space_group": "P4/mmm", "property": "electric field gradients and quadrupole couplings", "method": {"name": "r²SCAN", "program": "dft", "known_error": "In our tests on 74 crystals, 83 quadrupole couplings of various elements lay typically 10% from the measured ones, and within 25% four times in five, though small ones can be far off."}, "notes": ["Spin–orbit coupling is left out, which can move the gradients at and beside Au. In our tests it moved some heavy elements' by next to nothing, and Bi's in Bi₂Se₃ by over half."], "caution": "Some of these results are doubtful; see the notes after them.", "values": {"sites": null}, "structure": {"cell": {"a": 3.52, "c": 14.285}, "sites": [["Y", "2g", 0, 0, 0.1149], ["Y", "2g", 0, 0, 0.3718], ["Ru", "1c", 0.5, 0.5, 0], ["Au", "1d", 0.5, 0.5, 0.5], ["Au", "2h", 0.5, 0.5, 0.2449]], "relaxed_in": "r²SCAN", "starting_structure": "a calculated one from the Alexandria database"}, "ground_state": {"method": "r²SCAN", "program": "dft", "energy_above_hull_meV_per_atom": 30, "magnetic_order": "none"}, "notes_on_the_results": {"notes": ["The gradients are for atoms at rest. Vzz is the tensor's principal value of largest size, in 10²¹ V/m², and η its asymmetry. C_Q is the size of eQVzz/h, for ¹⁹⁷Au, which has spin 3/2 and Q = +547 mb (Stone, IAEA, INDC(NDS)-0833, 2021). A site's number counts its element's sites in the structure's order. None is given as a value, since a gradient at Au didn't settle.", "The gradient at Au1 didn't settle, since its Vzz of about +1.03 changes by 0.43 on a coarser mesh of k-points.", "At Au2, Vzz = −5.47 along c and η = 0, so ¹⁹⁷Au has C_Q = 72.3 MHz and its NQR line at 36.2 MHz. A coarser mesh of k-points changes it by 14%.", "By Löwdin's projections, Au2's d orbitals hold 9.60 electrons, and dxy + dx²−y² − (dxz + dyz)/2 − dz² is +0.01, with z along the axis of Vzz. These counts move charge from anions to cations, so they compare only between sites with like neighbours, and to about 0.03 electron. A positive imbalance makes Vzz more positive, but uneven p orbitals, which aren't counted, often outweigh it.", "Vzz at other sites: Y1 +1.23, Y2 −0.70, Ru +3.03.", "At another element's site that isn't called unsure, a coarser mesh of k-points may change the gradient by up to a quarter, or by 0.04 × 10²¹ V/m² where it is small."]}, "run_times": {"this_property": ["r²SCAN single point with electric field gradients (8 atoms, 2,312 k-points, 800 eV cutoff): 39 s on 16 vCPUs (AMD EPYC).", "r²SCAN single point with electric field gradients (8 atoms, 972 k-points, 800 eV cutoff): 75 s on 4 vCPUs (AMD EPYC).", "r²SCAN single point (8 atoms, 484 k-points): 21 s on 4 vCPUs (AMD EPYC).", "Together these used 17 vCPU-minutes."]}}